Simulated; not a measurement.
{"formula": "PaSnI6", "space_group": "C2/m", "property": "electric field gradients and quadrupole couplings", "method": {"name": "r²SCAN+rVV10", "program": "dft", "known_error": "In our tests on 74 crystals, none a known magnet or with a U, 83 quadrupole couplings lay typically 10% from the measured ones, but small ones can be far off, and in four salts with nearly degenerate d orbitals Fe's Mössbauer splittings were mostly 1.6 to 3 times too large."}, "notes": ["The gradients are for atoms at rest. Vzz is the tensor's principal value of largest size. A coupling is the size of eQVzz/h, for the isotope's tabulated quadrupole moment Q (Stone, IAEA, INDC(NDS)-0833, 2021). A site's number counts its element's sites in the structure's order.", "Spin–orbit coupling is left out, which can move the gradients at and beside Pa, Sn and I. In our tests it moved some heavy elements' by next to nothing, and Bi's in Bi₂Se₃ by over half.", "The gradients are those of the magnetic state, whose order, uneven filling of the orbitals or slight distortion can give a site a gradient or an asymmetry that the structure's symmetry forbids. Where it makes a site's atoms differ, the largest is given. An NQR line leaves out the hyperfine field of that order, which would split it.", "The remaining notes are on the crystal's structure and ground state.", "Few compounds of Pa have been made, so a missing competing phase is likelier than usual.", "A partly filled 5f shell has several states in r²SCAN, and a calculation can end in one that is up to 0.1 eV per atom above the lowest, with another gap and another ranking of the magnetic orders.", "r²SCAN puts the filled 5f levels of protactinium too high and the empty ones too low, so the real gap may be much wider than r²SCAN's, as it was by 1.5 to 2 eV in our tests of three dioxides.", "With spin–orbit coupling a gap in r²SCAN+rVV10 is usually too narrow, so it needn't be nearer the real one than the gap without.", "r²SCAN+rVV10 can choose the wrong magnetic order, or give one to a crystal that really has none."], "caution": "Some of these results are doubtful; see the notes after them.", "values": {"sites": {"Pa": {"Vzz_1e21_V_per_m2": null}, "Sn": {"Vzz_1e21_V_per_m2": 6.28, "asymmetry": 0.09}, "I1": {"Vzz_1e21_V_per_m2": 32.4, "asymmetry": 0.03, "Vzz_axis": "along its bonds to Pa and Sn", "isotope": "127I", "quadrupole_coupling_size_MHz": 538, "highest_NQR_line_MHz": 161}, "I2": {"Vzz_1e21_V_per_m2": -20.6, "asymmetry": 0.83, "Vzz_axis": "at 89° to its shortest bond (to Pa)", "isotope": "127I", "quadrupole_coupling_size_MHz": 342, "highest_NQR_line_MHz": 93.2}}}, "structure": {"cell": {"a": 7.63, "b": 12.74, "c": 7.602, "beta": 108.06}, "sites": [["Pa", "2a", 0, 0, 0], ["Sn", "2d", 0, 0.5, 0.5], ["I", "4i", 0.2493, 0, 0.7611], ["I", "8j", 0.2383, 0.1676, 0.2458]], "relaxed_in": "r²SCAN+rVV10", "starting_structure": "a calculated one from the Alexandria database"}, "ground_state": {"method": "r²SCAN+rVV10", "program": "dft", "energy_above_hull_meV_per_atom": 11, "magnetic_order": "antiferromagnetic"}, "notes_on_the_results": {"notes": ["In 10²¹ V/m², Vzz comes out as +5.47 (asymmetry 0.87) at Pa. That isn't given as a value, since the f shell may be partly filled, and this calculation can't be relied on for which of its orbitals are filled.", "By Löwdin's projections, I1's p orbital along the axis of Vzz holds 1.56 electrons, and the two across it 1.83 each on average; I2's p orbital along the axis of Vzz holds 1.84 electrons, and the two across it 1.67 each on average. These counts move charge from anions to cations, so they compare only between sites with like neighbours, and to about 0.03 electron. In our tests such counts followed large changes of a gradient, but not always those of about 10%.", "Where the asymmetry is near 1, Vzz's sign and axis say little.", "The remaining notes are on the crystal's structure and ground state.", "The ground state's moments on protactinium are the spins alone, without the orbital moments that spin–orbit coupling brings. The real moments on protactinium, and their order, may be quite different, or they may vanish.", "The spins lie 7.4 Å or more apart and hardly couple, so they would be paramagnetic at all but the lowest temperatures."]}, "run_times": {"this_property": ["r²SCAN+rVV10 single point with electric field gradients (16 atoms, 60 k-points, spin-polarised): 2.0 min on 16 vCPUs (Intel Xeon).", "r²SCAN+rVV10 single point (16 atoms, 60 k-points, spin-polarised): 3.0 min on 16 vCPUs (Intel Xeon).", "Together these used 79 vCPU-minutes."]}}